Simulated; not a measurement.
{"defect": "Mg in place of Al", "place": "0.5 Å into the amorphous Al₂O₃ from interface 2, amorphous InGaZnO₄ over amorphous Al₂O₃", "stack": "amorphous Al₂O₃ on amorphous InGaZnO₄", "series": ["an impurity on one Al site of amorphous Al₂O₃ (at atom Al181) in a stack of amorphous Al₂O₃ on amorphous InGaZnO₄, by its element"], "model": "The clean cell has 270 atoms and is 11.0 × 11.0 Å in the plane. It repeats 14 Å of amorphous InGaZnO₄ and 11 Å of amorphous Al₂O₃, with no vacuum. The periodic stack has 14 Å of amorphous InGaZnO₄ and 11 Å of amorphous Al₂O₃, with two abrupt interfaces and no hydrogen. Both glasses were melted and quenched together, with walls to keep their cations from mixing, on the learned potential NEP89, and then annealed on the learned potential PET-MAD, while a restraint kept the layers from polarising along the normal. This one was chosen from 8 that r²SCAN relaxed, by their energies, gaps, built-in fields and odd coordinations. r²SCAN aged it by keeping whichever of 630 local disturbances lowered it, and relaxed its atoms and its period at a fixed area. The disorder of so small a cell leaves a built-in field of about 0.4 V/nm in the amorphous InGaZnO₄, in r²SCAN. It is one model of many possible local structures.", "method": "Plane-wave PAW DFT in our DFT code, with waves that fade out about a cutoff of 510 eV and end at 561, the one k-point (¼, ¼, ¼) and 0.01 eV of Gaussian smearing. The meta-GGA r²SCAN and the screened hybrid HSE06 each relaxed all the atoms, at a fixed lattice. The learned potential PET-MAD, which knows no charge, relaxed 48 starts near this site and proposed 15 forms. Rough neutral single points, and then the relaxed states' orbitals, suggested which charges could be stable with the Fermi level between about -0.1 and 4.2 eV on HSE06's scale below. No charge past ±4 was tried, nor past ±2 in a cell that differs from the clean one only by an O atom or an added H. r²SCAN relaxed the likeliest forms, and some that were built by rule, with the charge +1, 0 or −1. In each charge that it held, it also relaxed any new form among the lowest two that another learned potential found from those forms and 32 or more distortions. That search had two rounds, whose starts and forms are counted together, repeats included. The second had more and other distortions, and handed up to twice as many forms to r²SCAN. HSE06 relaxed the lowest of them and further starts, with the charge +1, 0 or −1. Each charge's lowest state was then solved again, in every functional, with a free spin and a search for lower electronic states. A charge counts only if it stays at the defect. Its periodic images are removed by this study's own solution of Komsa and Pasquarello's model, with a Gaussian charge and a fitted dipole between layers of calculated permittivity, lined up at the far atoms. As a check, HSE06 relaxed each state again in a cell of twice the area, without that search. A layer's band edges are calculated apart, in the same functional on a k-mesh, and lined up by the potential at its inner atoms. They are the bulk material's, and lack a thin layer's confinement, though a monolayer's are those of the lone sheet. A crystal's have r²SCAN's shift from spin–orbit coupling, which nothing else has, and a glass's lie in the tails of its bands. No energy has vibrations or temperature.", "known_errors": "Against 10 measured levels of dangling bonds at Si and SiC under SiO₂, HSE06 was 0.58 eV off on average (28% of the gap). That failed our check, as it did no better between like cases than predicting no change. On Si its +1/0 levels were on average 0.31 eV too low (28%), and its 0/−1 levels 0.13 eV too high (12%). On SiC those of a C adatom over a second-layer C, which may not be the measured centre, were 2.01 eV too high (62%). Against 46 measured levels of main-group defects in bulk crystals, placed in the middle of such stacks' channels, HSE06 gave a value for 43, and was 0.13 eV off on average (7% of the gap). That missed our marks, but beat predicting no change between like cases. Against 24 measured levels of transition metals placed likewise, HSE06 was 0.18 eV off on average (13% of the gap). That passed our check. Against 9 measured levels in insulators, which are less surely assigned, HSE06 gave a value for 7, and was 0.54 eV off on average (8% of the insulator's calculated gap), mostly too low. That missed our marks, but beat predicting no change between like cases. Against 36 measured valence offsets at insulators, HSE06 was 0.73 eV off on average (36% of their size), mostly too low. That missed our marks, but beat predicting no change between like cases. HSE06's isotropic hyperfine couplings were a median of 22% from 9 measured ones. That missed our marks, but beat predicting no change between like cases. This stack's HSE06 barrier for holes from amorphous InGaZnO₄ into amorphous Al₂O₃, as a mean over its interfaces, is 1.21 eV (127%) under one laboratory's measurement, and has the opposite sign, so which side's band edge is the higher is probably wrong here. A 4×4 k-mesh moved r²SCAN's formation energies of seven defects by up to 0.03 eV (about 1%) in a stack on Si that is 12 Å wide, and a Si vacancy's by 0.18 eV (about 5%) in one of 11 Å. The search for forms had one round unless the method says two, and it can miss a lower one, above all in a glass. After one round, a harder search put some charge over 0.1 eV lower in r²SCAN in 18 of 70 random defects, by 0.55 eV on average (19% of those formation energies) and up to 1.3. After two, a third round did so in 8 of 50 others, by 0.47 eV on average (23% of those formation energies) and up to 1.0. A state with fewer than two unpaired electrons had our DFT code's light search for lower electronic states, and its standard one lowered none of 180 such states. In 139 defects, VASP's r²SCAN levels on the same structures differed by 0.02 eV on average (0.8% of the first layer's HSE06 gap).", "notes": ["In HSE06's charge +1 the stack's own anions have bonded to each other (O73–O135), which takes two holes. A level that makes such a bond may be the stack's own, and the search reaches it beside only some defects.", "In a cell of twice the area, charge 0 relaxed to other bonds, which is part of its change there.", "The defect may have further levels in its own layer's wider gap, since a charge whose orbital lies in the bands of amorphous InGaZnO₄ can't be kept on it here.", "A level within about 1 eV of an edge of amorphous Al₂O₃ may be that of a carrier which the glass traps by itself, beside the defect.", "In HSE06 the valence band of amorphous Al₂O₃ reaches into the gap of amorphous InGaZnO₄, to 0.15 eV, so a level or a Fermi level under that lies in that band."], "conventions": "Edges, levels and orbitals count from each functional's own valence edge of amorphous InGaZnO₄, where that layer comes nearest to the defect. A formation energy has the Fermi level there, and exchanges atoms with hcp Mg and fcc Al. A solid element has its r²SCAN structure, a dense k-mesh, and no spin unless it's Cr, Mn, Fe, Co or Ni. A hybrid's energy for a metal is a doubtful zero, as the program often warned there of an unstable state, and its search lowered Co and Ni by 0.1 to 0.3 eV an atom. Atoms keep their numbers in the clean stack. The near atoms' places count from the defect's centre, with z across the layers. Each is at its periodic image nearest that, so a bond may cross the cell's edge. An IAO charge is an atom's charge in our DFT code's intrinsic atomic orbitals. A distortion includes any shift of whole layers against each other, which so small a cell can exaggerate.", "the_site_in_the_clean_stack_in_HSE06": {"atoms": [{"atom": "Al181", "bonds_angstrom": ["O 1.728", "O 1.745", "O 1.775", "O 1.779"], "bond_angles_degrees": [103.2, 106.9, 107.5, 108.1, 113.4, 117.9], "iao_charge": 1.31}]}, "band_edges_eV": {"HSE06": {"amorphous InGaZnO₄": {"valence": 0.0, "conduction": 2.62}, "amorphous Al₂O₃": {"valence": 0.15, "conduction": 5.59}}, "HISS": {"amorphous InGaZnO₄": {"valence": 0.0, "conduction": 3.55}, "amorphous Al₂O₃": {"valence": 0.08, "conduction": 6.59}}, "TASK": {"amorphous InGaZnO₄": {"valence": 0.0, "conduction": 2.47}, "amorphous Al₂O₃": {"valence": 0.04, "conduction": 6.16}}, "r²SCAN": {"amorphous InGaZnO₄": {"valence": 0.0, "conduction": 1.51}, "amorphous Al₂O₃": {"valence": 0.12, "conduction": 4.49}}}, "lowest held charges as the Fermi level rises through the gap of amorphous InGaZnO₄": {"HSE06": ["+1", "−1"], "HISS": ["+1", "−1"], "TASK": ["0", "−1"], "r²SCAN": ["0", "−1"]}, "charge_transition_levels": [{"charges": "+1/0", "eV": {"HSE06": 1.23, "HISS": 1.81, "TASK": -0.11}, "against amorphous InGaZnO₄": {"in the gap": ["HSE06", "HISS"], "under the valence edge": ["TASK"]}, "in_HSE06": {"both_charges_can_be_the_lowest": false, "mass_weighted_distortion_angstrom_root_u": 5.3, "note": "The two charges differ in their bonds, so the distortion and any relaxation energy include that rebonding, which may have a barrier.", "from the edges of amorphous InGaZnO₄, eV": {"over_valence": 1.23, "under_conduction": 1.4}, "from the edges of amorphous Al₂O₃, eV": {"over_valence": 1.08, "under_conduction": 4.36}, "eV in a cell of twice the area": 1.19}}, {"charges": "+1/−1", "eV": {"HSE06": 1.19, "HISS": 1.67, "TASK": 0.15}, "against amorphous InGaZnO₄": {"in the gap": ["HSE06", "HISS", "TASK"]}, "in_HSE06": {"both_charges_can_be_the_lowest": true, "mass_weighted_distortion_angstrom_root_u": 16.9, "note": "The two charges differ in their bonds, so the distortion and any relaxation energy include that rebonding, which may have a barrier.", "from the edges of amorphous InGaZnO₄, eV": {"over_valence": 1.19, "under_conduction": 1.43}, "from the edges of amorphous Al₂O₃, eV": {"over_valence": 1.04, "under_conduction": 4.4}, "eV in a cell of twice the area": 1.2}}, {"charges": "0/−1", "eV": {"HSE06": 1.15, "HISS": 1.52, "TASK": 0.42, "r²SCAN": 0.46}, "against amorphous InGaZnO₄": {"in the gap": ["HSE06", "HISS", "TASK", "r²SCAN"]}, "in_HSE06": {"both_charges_can_be_the_lowest": false, "mass_weighted_distortion_angstrom_root_u": 13.3, "note": "The two charges differ in their bonds, so the distortion and any relaxation energy include that rebonding, which may have a barrier.", "from the edges of amorphous InGaZnO₄, eV": {"over_valence": 1.15, "under_conduction": 1.47}, "from the edges of amorphous Al₂O₃, eV": {"over_valence": 1.01, "under_conduction": 4.43}, "at the fixed atoms of charge 0": {"vertical_level_eV": 3.1, "relaxation_energy_eV": 1.94}, "eV in a cell of twice the area": 1.2}}], "U = E(q+1) + E(q−1) − 2E(q), in eV, by q": {"0": {"HSE06": -0.07, "HISS": -0.29, "TASK": 0.53}}, "charge_states": [{"charge": "+1", "formation_energy_eV": {"HSE06": 2.38, "HISS": 2.08}, "in_HSE06": {"net_spin_moment_mu_B": 0, "atoms": [{"atom": "Mg271", "bonds_angstrom": {"O114": 1.842, "O208": 1.894, "O194": 1.896, "O135": 2.002}, "bond_angles_degrees": [89.6, 91.4, 106.8, 114.4, 114.9, 138.1], "iao_charge": 1.69}, {"atom": "In22", "bonds_angstrom": {"O231": 2.063, "O203": 2.074, "O131": 2.147, "O77": 2.161, "O64": 2.164}, "iao_charge": 1.25, "iao_charge_in_the_clean_stack": 1.23}, {"atom": "O65", "bonds_angstrom": {"Ga19": 1.805, "Zn46": 1.991, "In35": 2.231}, "bond_angles_degrees": [97.2, 121.0, 140.1], "iao_charge": -0.98, "iao_charge_in_the_clean_stack": -0.95}, {"atom": "In37", "bonds_angstrom": {"O203": 2.054, "O261": 2.114, "O242": 2.116, "O68": 2.215, "O218": 2.43}, "iao_charge": 1.2, "iao_charge_in_the_clean_stack": 1.18}, {"atom": "O100", "bonds_angstrom": {"Ga15": 1.811, "Zn57": 2.005, "Zn45": 2.041}, "bond_angles_degrees": [101.0, 102.9, 138.9], "iao_charge": -1.06, "iao_charge_in_the_clean_stack": -1.0}, {"atom": "In39", "bonds_angstrom": {"O102": 2.064, "O70": 2.098, "O218": 2.105, "O261": 2.196, "O117": 2.232}, "iao_charge": 1.24, "iao_charge_in_the_clean_stack": 1.25}, {"atom": "O72", "bonds_angstrom": {"Ga1": 1.843, "Ga2": 1.883, "In21": 2.372}, "bond_angles_degrees": [111.2, 115.2, 117.0], "iao_charge": -0.8, "iao_charge_in_the_clean_stack": -0.8}], "new_bonds_angstrom": {"In21–O72": 2.37, "In37–O218": 2.43, "In39–O117": 2.23, "O73–O135": 1.48, "O114–Mg271": 1.84, "O135–Mg271": 2.0, "O194–Mg271": 1.9, "O208–Mg271": 1.89}, "broken_bonds_angstrom": {"In22–O65": 3.19, "In37–O100": 2.9, "In39–O72": 3.24}, "largest_move_of_a_host_atom_angstrom": {"within 5 Å": 0.78, "beyond": 0.71}, "included_correction_for_periodic_images_eV": 0.05, "near_atoms_angstrom": {"Mg271": [0.04, 0.06, -0.04], "O114": [1.07, 1.33, 0.8], "O194": [1.03, -1.18, -1.09], "O208": [-1.32, 0.99, -0.98], "O135": [-1.23, -1.4, 0.46], "O73": [-1.55, -1.73, -0.95], "Al166": [-2.53, -0.16, -1.45], "Al160": [0.08, -2.58, -1.38], "Al177": [2.69, -0.82, -1.46], "Zn46": [0.24, 2.98, 1.06], "Al185": [-1.27, 2.65, -1.54], "In28": [2.83, 0.81, 1.62], "O267": [2.44, 0.81, -2.21], "Al158": [0.99, 1.37, -3.07], "O249": [0.42, 2.89, -2.21], "In32": [-3.24, -0.84, 1.6], "Ga5": [-1.05, -3.24, 1.56], "O65": [-1.08, 3.01, 2.55], "O77": [2.29, 2.16, 3.21], "In35": [-2.24, 1.6, 3.84], "O231": [-0.45, 1.18, 4.79], "In22": [1.03, 2.61, 4.91], "Ga19": [-0.83, 4.73, 3.05], "Ga15": [3.84, 3.0, 3.65], "O131": [0.53, 4.6, 4.27], "O203": [2.32, 1.87, 6.35], "Zn45": [2.2, -5.5, 4.0], "O100": [3.5, 4.23, 4.93], "In21": [2.18, -0.07, 7.16], "O64": [0.09, 3.64, 6.56], "In37": [3.36, 3.12, 7.6], "O68": [5.41, 2.37, 7.22], "Zn57": [4.51, -5.49, 6.1], "O72": [3.61, 0.62, 8.92], "O261": [1.79, 3.1, 9.01], "O242": [3.14, 5.23, 7.61], "Ga1": [5.33, 0.88, 8.32], "Ga2": [3.39, -0.32, 10.54], "O218": [4.3, 3.71, 9.77], "In39": [2.74, 2.97, 10.99], "O70": [1.32, 4.51, 11.18], "O102": [3.14, 1.1, 11.76], "O117": [3.48, 3.75, -12.69]}}, "change of HSE06's formation energy in a cell of twice the area, eV": 0.02}, {"charge": "0", "formation_energy_eV": {"HSE06": 3.6, "HISS": 3.89, "r²SCAN": 3.39}, "in_HSE06": {"net_spin_moment_mu_B": 1, "atoms": [{"atom": "Mg271", "bonds_angstrom": {"O114": 1.865, "O194": 1.905, "O208": 1.906, "O135": 1.93}, "bond_angles_degrees": [97.5, 99.5, 104.8, 110.7, 113.9, 130.1], "iao_charge": 1.69}, {"atom": "O135", "bonds_angstrom": {"Mg271": 1.93, "Ga5": 1.942, "In32": 2.201}, "bond_angles_degrees": [97.2, 121.7, 140.9], "iao_charge": -0.74, "iao_charge_in_the_clean_stack": -0.86}, {"atom": "O73", "bonds_angstrom": {"Al160": 1.765, "Al166": 1.784}, "bond_angles_degrees": [143.8], "iao_charge": -0.72, "iao_charge_in_the_clean_stack": -0.95}, {"atom": "In22", "bonds_angstrom": {"O231": 2.046, "O203": 2.082, "O131": 2.15, "O77": 2.152, "O64": 2.185}, "iao_charge": 1.25, "iao_charge_in_the_clean_stack": 1.23}, {"atom": "O65", "bonds_angstrom": {"Ga19": 1.808, "Zn46": 1.998, "In35": 2.254}, "bond_angles_degrees": [97.8, 122.2, 139.9], "iao_charge": -0.98, "iao_charge_in_the_clean_stack": -0.95}, {"atom": "In39", "bonds_angstrom": {"O218": 2.059, "O102": 2.061, "O70": 2.091, "O261": 2.215, "O117": 2.319}, "iao_charge": 1.24, "iao_charge_in_the_clean_stack": 1.25}, {"atom": "O72", "bonds_angstrom": {"Ga1": 1.839, "Ga2": 1.869, "In21": 2.38}, "bond_angles_degrees": [110.8, 115.9, 117.8], "iao_charge": -0.8, "iao_charge_in_the_clean_stack": -0.8}], "new_bonds_angstrom": {"In21–O72": 2.38, "In39–O117": 2.32, "O114–Mg271": 1.87, "O135–Mg271": 1.93, "O194–Mg271": 1.91, "O208–Mg271": 1.91}, "broken_bonds_angstrom": {"In22–O65": 2.97, "In39–O72": 3.16}, "largest_move_of_a_host_atom_angstrom": {"within 5 Å": 0.4, "beyond": 0.55}, "hirshfeld_spins": {"O135": 0.5, "O73": 0.43}, "hyperfine_couplings_MHz": [{"atom": "O135", "isotope": "O-17", "isotropic": -71.9, "principal_values": [-245.1, 13.6, 16.0]}, {"atom": "O73", "isotope": "O-17", "isotropic": -62.4, "principal_values": [-216.8, 14.3, 15.2]}, {"atom": "O255", "isotope": "O-17", "isotropic": -3.1, "principal_values": [-7.4, -0.9, -0.9]}, {"atom": "O256", "isotope": "O-17", "isotropic": -2.1, "principal_values": [-6.8, 0.2, 0.3]}], "localised_orbitals": [{"eV": 2.56, "spin": "down", "filling": 0.0, "share_on_the_near_atoms": 0.9, "largest_shares": {"O135": 0.46, "O73": 0.4}}], "included_correction_for_periodic_images_eV": -0.01, "near_atoms_angstrom": {"Mg271": [0.0, 0.0, 0.0], "O114": [1.08, 1.33, 0.75], "O194": [1.04, -1.19, -1.07], "O208": [-1.33, 0.95, -0.98], "O135": [-1.11, -1.33, 0.85], "O73": [-1.58, -1.81, -1.3], "Al160": [0.02, -2.54, -1.4], "Al166": [-2.48, -0.28, -1.48], "Al177": [2.69, -0.82, -1.44], "Zn46": [0.25, 2.98, 1.05], "Al185": [-1.29, 2.6, -1.51], "In28": [2.82, 0.82, 1.58], "O267": [2.44, 0.81, -2.21], "Al158": [0.97, 1.35, -3.05], "In32": [-3.15, -0.85, 1.55], "O249": [0.38, 2.87, -2.21], "Ga5": [-1.03, -3.13, 1.56], "O65": [-1.0, 3.01, 2.61], "O77": [2.27, 2.19, 3.17], "In35": [-2.26, 1.6, 3.84], "O231": [-0.49, 1.14, 4.82], "In22": [0.95, 2.59, 4.81], "Ga19": [-0.83, 4.76, 3.03], "O131": [0.52, 4.63, 4.28], "O203": [2.24, 1.82, 6.25], "O64": [0.08, 3.63, 6.53], "In21": [2.16, -0.08, 7.15], "O261": [1.85, 3.13, 8.91], "O72": [3.58, 0.6, 8.94], "Ga1": [5.28, 0.92, 8.33], "Ga2": [3.38, -0.34, 10.54], "O218": [4.34, 3.76, 9.85], "In39": [2.77, 2.94, 10.91], "O70": [1.35, 4.45, 11.15], "O102": [3.13, 1.09, 11.75], "O117": [3.48, 3.74, -12.67]}}, "change of HSE06's formation energy in a cell of twice the area, eV": -0.02}, {"charge": "−1", "formation_energy_eV": {"HSE06": 4.76, "HISS": 5.41, "r²SCAN": 3.85}, "in_HSE06": {"net_spin_moment_mu_B": 0, "atoms": [{"atom": "Mg271", "bonds_angstrom": {"O114": 1.868, "O135": 1.894, "O208": 1.923, "O194": 1.923}, "bond_angles_degrees": [96.9, 100.2, 101.1, 110.6, 113.6, 134.2], "iao_charge": 1.68}, {"atom": "O82", "bonds_angstrom": {"Al172": 1.885, "Al153": 1.963, "Al171": 2.013, "Al176": 2.15}, "bond_angles_degrees": [86.0, 91.2, 92.3, 92.6, 95.0, 176.3], "iao_charge": -0.87, "iao_charge_in_the_clean_stack": -0.87}, {"atom": "Al149", "bonds_angstrom": {"O105": 1.733, "O204": 1.754, "O130": 1.771, "O134": 1.785}, "bond_angles_degrees": [90.3, 99.0, 108.4, 115.8, 117.6, 123.6], "iao_charge": 1.3, "iao_charge_in_the_clean_stack": 1.29}, {"atom": "Al151", "bonds_angstrom": {"O217": 1.793, "O236": 1.81, "O139": 1.881, "O73": 1.942, "O125": 1.956}, "iao_charge": 1.31, "iao_charge_in_the_clean_stack": 1.32}, {"atom": "O233", "bonds_angstrom": {"Al147": 1.76, "Al141": 1.838, "Al150": 1.85}, "bond_angles_degrees": [105.5, 109.5, 132.0], "iao_charge": -0.88, "iao_charge_in_the_clean_stack": -0.84}], "new_bonds_angstrom": {"O73–Al151": 1.94, "O82–Al176": 2.15, "O114–Mg271": 1.87, "O135–Mg271": 1.89, "O139–Al141": 2.08, "Al187–O249": 2.08, "O194–Mg271": 1.92, "O208–Mg271": 1.92}, "broken_bonds_angstrom": {"O82–Al149": 2.6, "Al151–O233": 2.6}, "largest_move_of_a_host_atom_angstrom": {"within 5 Å": 0.65, "beyond": 0.28}, "included_correction_for_periodic_images_eV": 0.06, "near_atoms_angstrom": {"Mg271": [-0.04, 0.0, 0.01], "O114": [1.05, 1.34, 0.72], "O194": [0.99, -1.2, -1.08], "O135": [-1.19, -1.3, 0.76], "O208": [-1.31, 1.05, -0.98], "Al166": [-2.47, -0.15, -1.54], "Al160": [-0.1, -2.46, -1.57], "O73": [-1.52, -1.55, -2.17], "Al177": [2.66, -0.87, -1.43], "Zn46": [0.23, 2.98, 1.07], "In28": [2.8, 0.84, 1.51], "Al185": [-1.27, 2.72, -1.52], "O267": [2.46, 0.77, -2.19], "Al158": [1.0, 1.33, -3.02], "Ga5": [-1.03, -3.02, 1.47], "In32": [-3.11, -0.86, 1.51], "O249": [0.52, 2.88, -2.11], "O236": [-0.38, 0.48, -3.7], "Al151": [-1.64, -0.8, -3.96], "O139": [-3.03, 0.19, -3.18], "O217": [-0.58, -1.96, -4.82], "Al141": [-2.95, 2.0, -4.21], "Al150": [-0.26, 1.63, -5.35], "O233": [-2.04, 1.18, -5.59], "O125": [-3.06, -1.55, -5.08], "Al147": [-2.39, 1.05, -7.31], "Al176": [-5.48, -3.96, -6.66], "Al171": [3.25, -4.71, -8.5], "Al153": [-4.1, -3.21, -8.99], "O82": [5.12, -4.0, -8.78], "O134": [2.89, -4.44, -10.34], "Al172": [-5.18, 5.26, -9.04], "Al149": [4.41, -4.3, -11.26], "O105": [4.99, -2.68, -11.53], "O204": [5.45, 5.36, -10.81], "O130": [4.34, -4.57, 12.63]}}, "change of HSE06's formation energy in a cell of twice the area, eV": 0.03, "higher_forms_without_the_electronic_search": {"HSE06": [{"eV_higher": 0.15, "net_spin_moment_mu_B": 0, "new_bonds_angstrom": {"O114–Mg271": 1.88, "O135–Mg271": 1.88, "O194–Mg271": 1.92, "O208–Mg271": 1.92}}], "r²SCAN": [{"eV_higher": 0.11, "net_spin_moment_mu_B": 0, "new_bonds_angstrom": {"O114–Mg271": 1.89, "O135–Mg271": 1.88, "O194–Mg271": 1.93, "O208–Mg271": 1.92}}, {"eV_higher": 1.1, "net_spin_moment_mu_B": 0, "new_bonds_angstrom": {"O73–Al151": 2.09, "O114–Mg271": 1.88, "O135–Mg271": 1.87, "O139–Al141": 1.96, "Al160–O236": 1.88, "O194–Mg271": 1.93, "O208–Mg271": 1.94}, "broken_bonds_angstrom": {"O89–Al160": 3.33, "Al150–O236": 2.77}}]}}], "to_add_to_HSE06's_formation_energies_eV": {"with Al from amorphous Al₂O₃ that is in equilibrium with the element O": -7.49}, "charges_tried_and_not_held": {"r²SCAN": {"+1": "a hole lay in the stack's own filled states, wholly or in part"}}, "agreement_of_the_functionals": {"formation_energies_of_one_sign": "3 of 3"}, "run_times": ["r²SCAN relaxation in our DFT code, 7 runs (270 atoms): 71 to 552 s each on 16 vCPUs (AMD EPYC, Intel Xeon).", "search of the defect's forms with the learned potential PET-MAD, 2 runs (270 atoms): 170 to 355 s each on 16 vCPUs (AMD EPYC, Intel Xeon).", "r²SCAN single point with a search for lower states in our DFT code, 3 runs (270 atoms): 135 to 616 s each on 16 vCPUs (AMD EPYC, Intel Xeon).", "r²SCAN rough single points on the proposed forms in our DFT code, 4 runs (270 atoms): 113 to 174 s each on 16 vCPUs (AMD EPYC, Intel Xeon Platinum 8488C).", "relaxations with a learned potential, and not DFT, 4 runs (270 atoms): 8 to 17 s each on one shared H100.", "r²SCAN relaxation in our DFT code, 8 runs (270 atoms): 13 to 23 s each on one H100.", "HSE06 relaxation in our DFT code (270 atoms): 19 s on one H200.", "HSE06 single point with a search for lower states in our DFT code (270 atoms): 35 s on one H200.", "HSE06 relaxation in our DFT code, 7 runs (270 to 540 atoms): 15 to 99 s each on one H100.", "HSE06 single point with a search for lower states in our DFT code, 4 runs (270 atoms): 42 to 45 s each on one H100.", "HISS single point with a search for lower states in our DFT code, 4 runs (270 atoms): 53 to 82 s each on one H100.", "TASK single point with a search for lower states in our DFT code, 3 runs (270 atoms): 13 to 15 s each on one H100.", "TASK single point with a search for lower states in our DFT code (270 atoms): 129 s on 16 vCPUs (AMD EPYC).", "HSE06 relaxation in our DFT code (540 atoms): 555 s on 60 vCPUs (Intel Xeon)."]}